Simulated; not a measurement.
{"series": "Guests as interstitials at the metastable form of the coincidence interface of RuAl(110) with O-terminated α-quartz SiO2(0001)", "what_changes": "the guest", "about": "These values are gathered from the members' own records, and the series may have further members that aren't given here. A pair of members is compared in the methods that have both. The methods disagree on it if two put it in opposite orders, each by more than any stated margin, and it's otherwise too close to tell if one is within that margin. Signs are counted likewise. A percentage is null where the mean size is within the margin. Agreement between methods doesn't show that they're right.", "quantities": [{"quantity": "segregation energy, in eV: the guest's lowest form at the interface less its lowest in the bulk, so negative where it's bound", "methods_and_checks": ["r²SCAN relaxations, from a learned potential's search, with the other methods as single points on those structures, scaled to their own lattices. They're at 0 K, with one guest in a small periodic cell. A guest is kept to its named sort of site, in the bulk too, though it may prefer another. In our tests on 6 cases at interfaces, twice the area moved the lowest segregation energy by 0.04 eV on average (8% of the mean size, and at most 0.11 eV), and the change in the work of separation by 0.07 eV on average (8% of the mean size, and at most 0.18 eV). Harder searches on other potentials found a form over 0.05 eV lower, in the bulk or at the interface, in none of 20 random cases, and on the faces in 4 of 20. None of those tests had a compound wire or SiO2. An added guest in a conducting compound has many forms. Too few measurements could be compared to pass or fail our segregation energies at interfaces. Against the only one, a loosely measured enthalpy at Al's interface with Al₂O₃, r²SCAN bound the guest too weakly, by 57% of the measured size."], "members": [{"member": "H as an interstitial", "note": "The clean interface is only metastable. In r²SCAN, at the interface, the final single point has forces of up to 0.38 eV/Å, so the form may lie somewhat lower. In r²SCAN and RPBE, at the interface, the cell without the guest is magnetic, which may be an artefact.", "r²SCAN": -1.17, "PBEsol": -1.13, "RPBE": -1.12}, {"member": "B as an interstitial", "note": "The clean interface is only metastable. In a form that counts at the interface, the pushed Al atom lies 4.0 Å from the guest. So they're nearly two separate defects, which may gain more by parting further than was allowed. A form that counts at the interface moves three or more of the host's atoms by over 0.6 Å in this narrow cell, so its energy may depend on the coverage. In r²SCAN, at the interface, the final single point has forces of up to 0.40 eV/Å, so the form may lie somewhat lower. In r²SCAN and RPBE, at the interface, the cell without the guest is magnetic, which may be an artefact.", "r²SCAN": -2.14, "PBEsol": -2.36, "RPBE": -1.97}, {"member": "C as an interstitial", "note": "The clean interface is only metastable. In r²SCAN and RPBE, at the interface, the cell without the guest is magnetic, which may be an artefact.", "r²SCAN": -1.14, "PBEsol": -0.91, "RPBE": -0.98}, {"member": "N as an interstitial", "note": "The clean interface is only metastable. In r²SCAN, at the interface, the final single point has forces of up to 0.48 eV/Å, so the form may lie somewhat lower. In r²SCAN and RPBE, at the interface, the cell without the guest is magnetic, which may be an artefact.", "r²SCAN": -1.79, "PBEsol": -1.71, "RPBE": -1.78}, {"member": "O as an interstitial", "note": "The clean interface is only metastable. In r²SCAN, at the interface, the final single point has forces of up to 0.34 eV/Å, so the form may lie somewhat lower. In r²SCAN and RPBE, at the interface, the cell without the guest is magnetic, which may be an artefact.", "r²SCAN": -2.76, "PBEsol": -2.71, "RPBE": -2.79}, {"member": "F as an interstitial", "note": "The clean interface is only metastable. In r²SCAN, at the interface, the final single point has forces of up to 0.31 eV/Å, so the form may lie somewhat lower. In r²SCAN and RPBE, at the interface, the cell without the guest is magnetic, which may be an artefact.", "r²SCAN": -5.26, "PBEsol": -5.21, "RPBE": -5.07}], "agreement": {"margin": 0.05, "all methods": {"on_each_member's_sign": {"agree": 6, "disagree": 0}, "on_each_pair's_order": {"agree": 14, "disagree": 0, "too_close_to_tell": 1}}, "PBEsol against r²SCAN": {"on_each_member's_sign": {"agree": 6, "disagree": 0}, "on_each_pair's_order": {"agree": 14, "disagree": 0, "too_close_to_tell": 1}, "mean_difference": 0.0383, "mean_absolute_difference_as_percent_of_the_mean_size": 4.7, "mean_absolute_difference_in_changes_between_members_as_percent_of_their_mean_size": 9.2}, "RPBE against r²SCAN": {"on_each_member's_sign": {"agree": 6, "disagree": 0}, "on_each_pair's_order": {"agree": 14, "disagree": 0, "too_close_to_tell": 1}, "mean_difference": 0.0917, "mean_absolute_difference_as_percent_of_the_mean_size": 4.3, "mean_absolute_difference_in_changes_between_members_as_percent_of_their_mean_size": 6.6}}}, {"quantity": "change in the ideal work of separation, in eV for each guest, when the interface is parted into two free faces, with the guest on the face of the wire", "methods_and_checks": ["r²SCAN relaxations, from a learned potential's search, with the other methods as single points on those structures, scaled to their own lattices. They're at 0 K, with one guest in a small periodic cell. A guest is kept to its named sort of site, in the bulk too, though it may prefer another. In our tests on 6 cases at interfaces, twice the area moved the lowest segregation energy by 0.04 eV on average (8% of the mean size, and at most 0.11 eV), and the change in the work of separation by 0.07 eV on average (8% of the mean size, and at most 0.18 eV). Harder searches on other potentials found a form over 0.05 eV lower, in the bulk or at the interface, in none of 20 random cases, and on the faces in 4 of 20. None of those tests had a compound wire or SiO2. An added guest in a conducting compound has many forms. This sort missed its lab check, of the sign of a guest's effect on adhesion. With the guest in the lowest form that counted on either face, r²SCAN (in some cases r²SCAN+rVV10) had the right sign in 12 of 13 cases where it lowers a measured adhesion, and in 6 of 11 where it raises one (3 of 11 before we found values on oxides' faces unsound, and stopped counting them). With the guest kept on the wire's face those were 9 of 13 and 9 of 11. Most of the measurements are loose, and a bare face can be far more reactive than a real one."], "members": [{"member": "H as an interstitial", "note": "The clean interface is only metastable. In r²SCAN, at the interface, the final single point has forces of up to 0.38 eV/Å, so the form may lie somewhat lower. In r²SCAN and RPBE, at the interface, the cell without the guest is magnetic, which may be an artefact. Relaxed again without the guest, the host of the form on the RuAl ends in another form, 0.62 eV below the clean parted cell in r²SCAN. The guest's energies there count from that host. If it takes that form only once the guest has gone, they're too high by as much. In r²SCAN, PBEsol and RPBE, on the faces, the cell without the guest is magnetic, and the guest can change its moments. The clean RuAl parts more easily within itself, so this isn't where the joint would break, and its own atoms may also gain by staying on the other face. So its faces are metastable, and the value of a guest that disturbs them is unsure by up to about 2.1 eV. The bare oxygen-rich face is far more reactive than a real one, and the lowest way of pairing its oxygens wasn't searched for.", "r²SCAN": -0.09, "PBEsol": -0.09, "RPBE": -0.06}, {"member": "B as an interstitial", "note": "The clean interface is only metastable. In a form that counts at the interface, the pushed Al atom lies 4.0 Å from the guest. So they're nearly two separate defects, which may gain more by parting further than was allowed. A form that counts at the interface moves three or more of the host's atoms by over 0.6 Å in this narrow cell, so its energy may depend on the coverage. In r²SCAN, at the interface, the final single point has forces of up to 0.40 eV/Å, so the form may lie somewhat lower. In r²SCAN and RPBE, at the interface, the cell without the guest is magnetic, which may be an artefact. In r²SCAN, PBEsol and RPBE, on the faces, the cell without the guest is magnetic, and the guest can change its moments. The clean RuAl parts more easily within itself, so this isn't where the joint would break, and its own atoms may also gain by staying on the other face. So its faces are metastable, and the value of a guest that disturbs them is unsure by up to about 2.1 eV. The bare oxygen-rich face is far more reactive than a real one, and the lowest way of pairing its oxygens wasn't searched for.", "r²SCAN": -0.01, "PBEsol": 0.16, "RPBE": -0.04}, {"member": "C as an interstitial", "note": "The clean interface is only metastable. In r²SCAN and RPBE, at the interface, the cell without the guest is magnetic, which may be an artefact. In r²SCAN, PBEsol and RPBE, on the faces, the cell without the guest is magnetic, and the guest can change its moments. The clean RuAl parts more easily within itself, so this isn't where the joint would break, and its own atoms may also gain by staying on the other face. So its faces are metastable, and the value of a guest that disturbs them is unsure by up to about 2.1 eV. The bare oxygen-rich face is far more reactive than a real one, and the lowest way of pairing its oxygens wasn't searched for.", "r²SCAN": -0.17, "PBEsol": -0.34, "RPBE": -0.26}, {"member": "N as an interstitial", "note": "The clean interface is only metastable. In r²SCAN, at the interface, the final single point has forces of up to 0.48 eV/Å, so the form may lie somewhat lower. In r²SCAN and RPBE, at the interface, the cell without the guest is magnetic, which may be an artefact. In r²SCAN, PBEsol and RPBE, on the faces, the cell without the guest is magnetic, and the guest can change its moments. The clean RuAl parts more easily within itself, so this isn't where the joint would break, and its own atoms may also gain by staying on the other face. So its faces are metastable, and the value of a guest that disturbs them is unsure by up to about 2.1 eV. The bare oxygen-rich face is far more reactive than a real one, and the lowest way of pairing its oxygens wasn't searched for.", "r²SCAN": 0.07, "PBEsol": -0.22, "RPBE": -0.25}, {"member": "O as an interstitial", "note": "The clean interface is only metastable. In r²SCAN, at the interface, the final single point has forces of up to 0.34 eV/Å, so the form may lie somewhat lower. In r²SCAN and RPBE, at the interface, the cell without the guest is magnetic, which may be an artefact. In r²SCAN, PBEsol and RPBE, on the faces, the cell without the guest is magnetic, and the guest can change its moments. The clean RuAl parts more easily within itself, so this isn't where the joint would break, and its own atoms may also gain by staying on the other face. So its faces are metastable, and the value of a guest that disturbs them is unsure by up to about 2.1 eV. The bare oxygen-rich face is far more reactive than a real one, and the lowest way of pairing its oxygens wasn't searched for.", "r²SCAN": -0.93, "PBEsol": -0.96, "RPBE": -1.1}, {"member": "F as an interstitial", "note": "The clean interface is only metastable. In r²SCAN, at the interface, the final single point has forces of up to 0.31 eV/Å, so the form may lie somewhat lower. In r²SCAN and RPBE, at the interface, the cell without the guest is magnetic, which may be an artefact. Relaxed again without the guest, the host of the form on the RuAl ends in another form, 0.18 eV below the clean parted cell in r²SCAN. The guest's energies there count from that host. If it takes that form only once the guest has gone, they're too high by as much. In r²SCAN, PBEsol and RPBE, on the faces, the cell without the guest is magnetic, and the guest can change its moments. The clean RuAl parts more easily within itself, so this isn't where the joint would break, and its own atoms may also gain by staying on the other face. So its faces are metastable, and the value of a guest that disturbs them is unsure by up to about 2.1 eV. The bare oxygen-rich face is far more reactive than a real one, and the lowest way of pairing its oxygens wasn't searched for.", "r²SCAN": -0.85, "PBEsol": -0.88, "RPBE": -1.09}], "agreement": {"margin": 0.05, "all methods": {"on_each_member's_sign": {"agree": 4, "disagree": 1, "too_close_to_tell": 1}, "on_each_pair's_order": {"agree": 10, "disagree": 2, "too_close_to_tell": 3}}, "PBEsol against r²SCAN": {"on_each_member's_sign": {"agree": 4, "disagree": 1, "too_close_to_tell": 1}, "on_each_pair's_order": {"agree": 13, "disagree": 2}, "mean_difference": -0.0583, "mean_absolute_difference_as_percent_of_the_mean_size": 32.5, "mean_absolute_difference_in_changes_between_members_as_percent_of_their_mean_size": 37.0}, "RPBE against r²SCAN": {"on_each_member's_sign": {"agree": 4, "disagree": 1, "too_close_to_tell": 1}, "on_each_pair's_order": {"agree": 10, "disagree": 2, "too_close_to_tell": 3}, "mean_difference": -0.137, "mean_absolute_difference_as_percent_of_the_mean_size": 41.5, "mean_absolute_difference_in_changes_between_members_as_percent_of_their_mean_size": 32.4}}}]}